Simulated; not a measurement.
{"material": "anatase TiO₂ with 2 Al for Ti and 1 O vacancy in 8 formula units, in the lowest arrangement found, as a (101) film at 0% biaxial strain", "wanted": "its permittivity, soft modes and gap, as a capacitor's dielectric", "series": ["anatase TiO₂ with 2 Al for Ti and 1 O vacancy in 8 formula units, in the lowest arrangement found, as a (hkl) film at 0% biaxial strain: the film's plane changes", "anatase TiO₂ with 2 Al for Ti and 1 O vacancy in 8 formula units, in the lowest arrangement found, as a (101) film under biaxial strain: the strain changes"], "method": "Plane-wave PAW DFT in VASP 6.6.1 (a patched build, r10), at 0 K and without spin, in a neutral periodic cell, Ti₆Al₂O₁₅. It has a cutoff of 600 eV, mostly the GW potentials, a correction for Pulay stress, and 8 k-points, moved a quarter of a step off Γ. The learned potential PET-MAD relaxed all 13 distinct arrangements of the added and missing atoms, and the film keeps the stress-free cell's. It then searched for distortions from 33 shaken starts, and PBEsol relaxed its lowest minimum. The arrangements had two searches, of which the second and longer favoured symmetric ones, and replaced the first only if PBEsol put it 3 meV per formula unit lower. Each functional relaxed the atoms and the lattice itself, and went on downhill wherever a vibration at Γ was unstable, alone or with a strain, whose stiffness was taken from the learned potential. So only distortions with this cell's period were tried. The film is a bulk cell with no surfaces, which can stretch and shear out of its plane. Its strain is counted from the stress-free cell's lattice in the same functional, with the shear that its dopants' order gives it, and is positive in tension. Force constants are by central differences: along all 66 directions in PBEsol, and along the soft and polar ones (10 in r²SCAN+rVV10 and 11 in the LDA) in the others, with PBEsol's between the rest. Optical permittivities and Born charges are by perturbation theory, which VASP doesn't have for meta-GGAs. So each permittivity that is labelled r²SCAN+rVV10 has that functional's structure and forces, but PBEsol's optical part and Born charges on that structure. For fields of 1 MV/cm, the atoms are relaxed at fixed strain under the field's forces on their zero-field Born charges, with the symmetry that the field leaves. Gaps are on a finer mesh through Γ. A hybrid's is for the r²SCAN+rVV10 structure, as PBEsol's gap there plus the hybrid's change from it on a coarse mesh. The dielectric-dependent hybrid is PBE0 with its share of exact exchange set to 1 over PBEsol's mean optical permittivity there.", "definitions": "Permittivities are relative and at fixed strain, for one domain with classical ions at 0 K, and have no part from moving walls, hopping defects or carriers. a, b and c are the conventional axes of the ideal anatase structure, as this cell deforms them. Where it shears them, values along a, b and c are along the three perpendicular directions that lie nearest to them. A mean is a third of the trace. A numerical range is for every force constant being 0.1 eV/Å² stiffer or softer, and a permittivity is given as over a value where a direction that carries a dipole is too flat to resolve. The permittivity between two fields is the change in electric displacement over the change in field, each applied to the relaxed cell. An axis's soft mode is the lowest transverse vibration that gives at least a tenth of the ions' permittivity along it, or else the one that gives most. Where several give about a tenth, a slight change in the forces can change which that is. Even with no strain, a film's plane can split equal vibrations, and so their share. A negative frequency is an imaginary one. A polar distortion is one that allows a polarisation which the ions on their ideal sites wouldn't, and may be only a dopant's off-centring. Shifts are from the nearest ideal sites, less the anions' mean shift. Their polarisation has no part from the electrons, and includes that of the atoms that move around a dopant or vacancy, which isn't ferroelectricity. Space groups hold within 0.012 Å, and coordinations are Hoppe's effective ones. A cell's framework is the bonds of the cations on Ti's sites, up to 1.3 times each one's mean length. The cell counts as its phase while it keeps most of the ideal framework's bonds, gains few others, and keeps roughly its shape, so it may be tilted, distorted, or rebuilt around a dopant.", "known_errors": ["Against measurements, where the first method is judged by marks that were set beforehand. In these checks alone, a cell with any polar distortion counts as having a 1/ε of 0, since none of the measured crystals is ferroelectric.", "1/ε of rutile, anatase, SnO₂ and GeO₂ at room temperature, in r²SCAN+rVV10, PBEsol and the LDA: 7 values are off by a mean 27%, 31% and 21%, or with signs −23%, −31% and −19% (mark 20%). That misses.", "1/ε of rutile, titanates and BaZrO₃ under 50 K, in r²SCAN+rVV10, PBEsol and the LDA: 6 values are off by a mean 32%, 49% and 31%, or with signs −27%, −49% and −2.7% (mark 20%). That misses.", "1/ε between undoped oxides or their axes, in r²SCAN+rVV10, PBEsol and the LDA: 20 changes are off by 23%, 24% and 26% of their mean size (mark 50%); the sign is right in 20, 20 and 20 of 20 (mark 80%). That passes. Scored again afterwards, with each polar cell's own permittivity: 20 changes are off by 24%, 26% and 26% of their mean size; the sign is right in 20, 19 and 20 of 20.", "1/ε with doping or alloying, in rutile, perovskites and MgO, where Al in rutile has only a sign, in r²SCAN+rVV10, PBEsol and the LDA: 7 changes are off by 132%, 122% and 136% of their mean size (mark 50%); the sign is right in 8, 5 and 7 of 10 (mark 80%). That misses. Scored again afterwards, with each polar cell's own permittivity: 7 changes are off by 62%, 72% and 63% of their mean size; the sign is right in 8, 6 and 7 of 10.", "Anatase's soft mode under strain, with no measurement on strained rutile, in r²SCAN+rVV10, PBEsol and the LDA: 3 changes are off by 113%, 121% and 62% of their mean size (mark 50%); the sign is right in 3, 3 and 3 of 3 (mark 100%). That misses.", "SrTiO₃'s permittivity between ±1 MV/cm at room temperature, from a fit that is probably extrapolated, and which of two directions in rutile a field lowers more, in r²SCAN+rVV10, PBEsol and the LDA: 1 value is off by 39%, 54% and 17%, or with signs 39%, 54% and 17% (mark 30%); the sign is right in 1, 1 and 1 of 1 (mark 100%). That misses.", "Undoped oxides' soft modes at room temperature, in r²SCAN+rVV10, PBEsol and the LDA: 11 values are off by a mean 17%, 27% and 15%, or with signs −14%, −27% and −9% (mark 15%). That misses.", "Lattice constants from rutile to RuO₂, IrO₂ and SnO₂, in r²SCAN+rVV10, PBEsol and the LDA: 6 changes are off by 10%, 17% and 16% of their mean size (mark 20%); the sign is right in 6, 6 and 6 of 6 (mark 100%). That passes.", "Undoped oxides' lattice constants at room temperature, in r²SCAN+rVV10, PBEsol and the LDA: 12 values are off by a mean 0.2%, 0.3% and 1.2%, or with signs −0.2%, −0.3% and −1.2% (mark 0.5%). That passes.", "Undoped oxides' optical permittivity, which for the first method is PBEsol's on its structure, in r²SCAN+rVV10, PBEsol and the LDA: 7 values are off by a mean 15%, 16% and 15%, or with signs 15%, 16% and 15% (mark 10%). That misses.", "Undoped oxides' gaps, mostly optical ones, in HSE06, the dielectric-dependent hybrid, r²SCAN+rVV10, PBEsol and the LDA: 18 values are off by a mean 8%, 6%, 29%, 42% and 40%, or with signs −2.6%, 3.0%, −29%, −42% and −40% (mark 10%); 11 changes are off by 38%, 20%, 38%, 48% and 43% of their mean size (mark 50%); the sign is right in 10, 11, 10, 9 and 10 of 11 (mark 80%). That passes.", "A ferroelectric cell's permittivity is that of one frozen domain. So a dopant or strain that makes it more polar can lower it here, and yet raise it at room temperature, by bringing the Curie point nearer. No such permittivity has a check against measurements.", "A finer k-mesh moved a soft mode's force constant by up to 0.1 eV/Å² in rutile, anatase and SrTiO₃, which is about 3% of a permittivity of 100, and 30% of one of 1,000. Equivalent axes can differ by as much. Four cases were repeated whole on finer meshes, which moved their gaps by under 1%.", "In the first 63 repeats in Quantum ESPRESSO, with other potentials, PBEsol's 1/ε differed by a median 3%. Soft crystals differed more: KTaO₃'s permittivity was about 330 here and 2,500 there, and BaO's 109 and 75.", "A doped cell is one arrangement, and not an average over them. So the arrangement, and the cell's shape, can decide the sign of a change, and of a trend with the share.", "The learned potential slightly favours polar forms. Of the first 135 cells that were searched again from another seed, two ended lower, by 1 and 4 meV per formula unit. "], "doubts": ["Some of these results are doubtful; see the notes after them."], "static_permittivity_along_a_b_c": {"r²SCAN+rVV10": [15.8, 21.2, 18.2], "LDA": [16.8, 20.7]}, "optical_permittivity_along_a_b_c": {"LDA": [5.54, 5.61, 5.64]}, "normal to the film": {"static_permittivity's_numerical_range": {"r²SCAN+rVV10": [15.2, 15.4], "LDA": [16.2]}, "permittivity_between_fields_of_±1_MV_per_cm": {"LDA": 16.2}, "polarisation_gained_in_each_field_uC_per_cm2": {"r²SCAN+rVV10": [1.27, 1.27], "LDA": [1.35, 1.35]}, "energy_stored_in_each_field_J_per_cm3": {"r²SCAN+rVV10": [0.64, 0.64], "LDA": [0.68, 0.68]}}, "soft_mode_along_a_b_c_per_cm": {"r²SCAN+rVV10": [368, 87, 87], "LDA": [17, 127, 91]}, "its_share_of_the_ions'_permittivity": {"r²SCAN+rVV10": [0.15, 0.15, 0.13], "LDA": [0.11, 0.12, 0.12]}, "gap_eV": {"r²SCAN+rVV10": 3.17, "LDA": 2.75, "HSE06": 4.42, "dielectric-dependent hybrid": 4.48}, "dielectric-dependent_hybrid's_share_of_exact_exchange": 0.18, "space_group": {"r²SCAN+rVV10": "P-1", "PBEsol": "P-1", "LDA": "P-1"}, "a_b_c_A": {"r²SCAN+rVV10": [3.404, 3.623, 10.292], "LDA": [3.392, 3.578, 10.212]}, "angles_deg": {"r²SCAN+rVV10": [77.5, 93.8, 91.0], "LDA": [77.0, 93.8, 91.0]}, "volume_per_formula_unit_A3": {"r²SCAN+rVV10": 30.91, "LDA": 30.12}, "mean_polar_shift_of_Ti_along_a_b_c_A": {"r²SCAN+rVV10": [0.0, 0.0, 0.0], "LDA": [0.0, 0.0, 0.0]}, "as_a_film": {"normal_along_a_b_c": [0.94, -0.03, 0.34], "mean_stress_in_the_plane_GPa": {"r²SCAN+rVV10": 0.0, "LDA": 0.0}, "energy_over_the_stress-free_cell_meV_per_formula_unit": {"r²SCAN+rVV10": 0.0, "LDA": 0.0}}, "what_explains_them_in_r²SCAN+rVV10": {"by_element": {"Al": {"mean_bond_A": 1.819, "shortest_bond_A": 1.778, "coordination": 4.8, "largest_shift_A": 0.3}, "Ti": {"mean_bond_A": 1.931, "shortest_bond_A": 1.778, "coordination": 5.4, "largest_shift_A": 0.5}, "O": {"largest_shift_A": 1.28}}, "framework's_bonds": {"ideal": 45, "lost": 1, "new": 2}, "cations_on_the_sites_beside_each_anion_vacancy": ["Al Ti Ti"], "valence_edge": {"over_the_mean_potential_at_the_oxygen_cores_eV": 122.2, "elements'_shares": {"O": 0.95}}, "conduction_edge": {"over_the_mean_potential_at_the_oxygen_cores_eV": 125.36, "elements'_shares": {"Ti": 0.97}}}, "changes": {"from": "anatase TiO₂ with 2 Al for Ti and 1 O vacancy in 8 formula units, in the lowest arrangement found, stress-free", "1000 over the mean static permittivity": {"r²SCAN+rVV10": 0.0, "LDA": 0.0, "methods_agree_on_the_sign": "too close to tell"}, "the gap, in eV": {"r²SCAN+rVV10": 0.0, "LDA": 0.0, "HSE06": 0.0, "dielectric-dependent hybrid": 0.0, "methods_agree_on_the_sign": "too close to tell"}}, "notes_on_the_results": {"doubts": ["The anatase cell may be better seen as another phase, since in r²SCAN+rVV10 4 of its Ti's octahedra have twisted into trigonal prisms.", "The anatase cell is partly rebuilt, since its framework has 2 bonds that the ideal phase lacks.", "The dopants have one of several orientations to the film, the same at every strain.", "In the LDA a vibration is so flat that the space group, and the directions of any tilts or polarisation, aren't settled."]}, "run_times": ["a search with the learned potential PET-MAD, 2 runs (23 atoms): 77 to 185 s each on 16 vCPUs (AMD EPYC).", "a search with the learned potential PET-MAD (23 atoms): 278 s on 32 vCPUs (AMD EPYC).", "PBEsol relaxation in VASP, 7 runs (23 atoms): 71 to 227 s each on 16 vCPUs (AMD EPYC, Intel Xeon).", "PBEsol forces on displaced atoms in VASP, 6 runs (23 atoms): 704 to 1,268 s each on 16 vCPUs (AMD EPYC).", "r²SCAN+rVV10 relaxation in VASP, 2 runs (23 atoms): 713 to 789 s each on 16 vCPUs (AMD EPYC, Intel Xeon).", "PBEsol permittivity and Born charges by perturbation theory in VASP, 3 runs (23 atoms): 432 to 685 s each on 16 vCPUs (AMD EPYC).", "r²SCAN+rVV10 forces on displaced atoms in VASP, 4 runs (23 atoms): 850 to 1,010 s each on 16 vCPUs (AMD EPYC).", "r²SCAN+rVV10 relaxation under constant forces in VASP (23 atoms): 686 s on 16 vCPUs (AMD EPYC).", "r²SCAN+rVV10 levels on a fine mesh in VASP (23 atoms): 465 s on 16 vCPUs (AMD EPYC).", "PBEsol relaxation under constant forces in VASP (23 atoms): 191 s on 16 vCPUs (AMD EPYC).", "PBEsol levels on a fine mesh in VASP, 3 runs (23 atoms): 126 to 286 s each on 16 vCPUs (AMD EPYC).", "LDA relaxation in VASP, 2 runs (23 atoms): 200 to 213 s each on 16 vCPUs (AMD EPYC).", "LDA forces on displaced atoms in VASP, 4 runs (23 atoms): 124 to 466 s each on 16 vCPUs (AMD EPYC).", "LDA permittivity and Born charges by perturbation theory in VASP (23 atoms): 405 s on 16 vCPUs (AMD EPYC).", "LDA relaxation under constant forces in VASP (23 atoms): 232 s on 16 vCPUs (AMD EPYC).", "LDA levels on a fine mesh in VASP (23 atoms): 250 s on 16 vCPUs (AMD EPYC).", "HSE06 single point in VASP, 2 runs (23 atoms): 661 to 741 s each on 32 vCPUs (AMD EPYC, Intel Xeon).", "dielectric-dependent hybrid single point in VASP (23 atoms): 481 s on 32 vCPUs (AMD EPYC)."]}